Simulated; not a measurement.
{"formula": "CaTiSiO5", "space_group": "C2/c", "property": "phonon spectrum", "method": {"name": "harmonic phonons by finite displacements in r²SCAN", "program": "The DFT code for the forces and phonopy 4.13 for the interpolation, with our own scripts for the force constants and sums", "known_error": "In our tests of r²SCAN on insulators without moments, the highest optical frequency at Γ, without any longitudinal shift, was typically 1.3% from the measured one (91 crystals) and the entropy at 298 K 1.2% (62), with nine in ten within about 6 and 4%, but one soft polar mode was 30% too low."}, "notes": ["The force constants are from frozen waves at 6 distinct wavevectors, on a superlattice that is at least 10 Å across.", "The LO–TO splitting is from Born charges and ε∞ found by perturbation theory with r²SCAN.", "The optical frequencies at Γ are without the shift of the longitudinal modes.", "The sums over the modes are given whether or not the crystal survives to each temperature, and leave out anharmonicity and thermal expansion.", "An instability between the calculated wavevectors could be missed, as could a weak one to a uniform strain.", "The Debye temperature is that of a Debye spectrum with the same mean frequency, and can lie far from the usual one, which rests on the sound waves.", "The dispersion's lines are in the reciprocal axes of the conventional cell, and run from Γ up to the wave that doubles the primitive cell. A point with * is interpolated, which is least sure for the lowest branches, and can make a real mode imaginary. At ζ = 0 the longitudinal modes have their shift for that direction.", "Wavevectors q are in the reciprocal axes of the conventional cell. After ≡ comes the shortest equivalent one.", "The remaining notes are on the crystal's structure and ground state.", "A measured crystal that otherwise matches it is reported with a distortion to a lower symmetry, which the calculated one lacks.", "In a wide-gap oxide of Ti, V, Nb, Ta, Mo or W, the gap in r²SCAN is typically 0 to 15% below the measured edge of absorption, by our tests."], "structure": {"cell": {"a": 6.574, "b": 8.697, "c": 7.038, "beta": 113.81}, "sites": [["Ca", "4e", 0, 0.3296, 0.25], ["Ti", "4a", 0, 0, 0], ["Si", "4e", 0, 0.681, 0.25], ["O", "4e", 0, 0.0702, 0.25], ["O", "8f", 0.1013, 0.2125, 0.6169], ["O", "8f", 0.1853, 0.4352, 0.9102]], "relaxed_in": "r²SCAN", "starting_structure": "a calculated one from the Materials Project"}, "values": {"has_imaginary_modes": false, "highest_frequency_cm-1": 1022, "optical_frequencies_at_gamma_cm-1": [81, 83, 94, 145, 166, 177, 182, 199, 220, 226, 249, 263, 292, 296, 303, 306, 306, 318, 327, 330, 336, 356, 357, 378, 402, 425, 459, 462, 489, 490, 536, 539, 553, 559, 570, 597, 758, 845, 861, 865, 878, 882, 896, 916, 989], "highest_longitudinal_frequency_at_gamma_cm-1": 1009, "frequencies_at_zone_boundary_cm-1": {"q = (1/2, 1/2, 0)": [45, 90, 106, 109, 141, 149, 172, 177, 195, 197, 214, 222, 231, 234, 258, 258, 281, 283, 285, 295, 305, 318, 323, 358, 372, 372, 390, 424, 449, 451, 469, 489, 517, 526, 540, 558, 562, 566, 633, 771, 851, 865, 884, 889, 889, 904, 955, 1017], "q = (1, 0, 0) ≡ (0, 1, 0)": [46, 84, 96, 114, 155, 167, 177, 186, 189, 225, 228, 244, 247, 252, 258, 260, 270, 275, 281, 300, 322, 322, 329, 341, 362, 375, 377, 408, 440, 447, 459, 485, 513, 549, 555, 559, 567, 569, 612, 750, 864, 873, 876, 878, 886, 920, 964, 1014], "q = (1/2, 1/2, 1/2)": [77, 89, 124, 143, 145, 155, 174, 196, 199, 203, 222, 233, 239, 252, 264, 270, 285, 295, 297, 325, 326, 336, 338, 354, 361, 383, 399, 416, 432, 462, 472, 485, 495, 538, 541, 555, 586, 591, 690, 735, 859, 864, 876, 877, 899, 902, 956, 1022], "q = (0, 0, 1/2)": [79, 79, 98, 98, 143, 143, 165, 165, 206, 206, 229, 229, 261, 261, 267, 267, 273, 273, 328, 328, 334, 334, 349, 349, 369, 369, 402, 402, 438, 438, 496, 496, 527, 527, 548, 548, 570, 570, 735, 735, 855, 855, 873, 873, 906, 906, 999, 999], "q = (1, 0, 1/2) ≡ (0, 1, 1/2)": [93, 93, 143, 143, 154, 154, 196, 196, 218, 218, 225, 225, 254, 254, 278, 278, 296, 296, 301, 301, 315, 315, 344, 344, 363, 363, 398, 398, 448, 448, 499, 499, 525, 525, 546, 546, 578, 578, 691, 691, 865, 865, 879, 879, 900, 900, 994, 994]}, "dispersion_cm-1": {"(ζ, 0, 0)": {"ζ = 0": [0, 0, 0, 81, 85, 96, 145, 166, 177, 183, 199, 226, 241, 252, 263, 292, 296, 303, 306, 318, 326, 330, 336, 356, 357, 378, 402, 425, 458, 459, 481, 489, 496, 536, 539, 559, 570, 572, 597, 758, 861, 865, 877, 878, 896, 916, 989, 998], "ζ = 1/2*": [38, 97, 102, 110, 133, 141, 182, 192, 200, 202, 205, 216, 233, 246, 248, 261, 262, 284, 300, 306, 317, 338, 338, 352, 358, 376, 381, 404, 436, 454, 469, 495, 500, 527, 530, 555, 569, 595, 614, 774, 851, 867, 882, 888, 898, 899, 979, 995], "ζ = 1": [46, 84, 96, 114, 155, 167, 177, 186, 189, 225, 228, 244, 247, 252, 258, 260, 270, 275, 281, 300, 322, 322, 329, 341, 362, 375, 377, 408, 440, 447, 459, 485, 513, 549, 555, 559, 567, 569, 612, 750, 864, 873, 876, 878, 886, 920, 964, 1014]}, "(0, ζ, 0)": {"ζ = 0": [0, 0, 0, 81, 83, 94, 145, 167, 177, 182, 199, 220, 226, 249, 264, 292, 295, 303, 306, 316, 318, 327, 336, 354, 356, 378, 389, 425, 457, 462, 489, 490, 518, 536, 539, 553, 559, 570, 623, 758, 845, 865, 878, 881, 882, 916, 989, 1009], "ζ = 1/2*": [45, 69, 79, 102, 119, 151, 173, 187, 191, 203, 205, 219, 231, 237, 244, 257, 283, 291, 291, 300, 324, 327, 344, 353, 364, 368, 387, 429, 448, 450, 480, 485, 520, 537, 537, 554, 567, 573, 621, 752, 854, 872, 874, 876, 884, 922, 977, 1013], "ζ = 1": [46, 84, 96, 114, 155, 167, 177, 186, 189, 225, 228, 244, 247, 252, 258, 260, 270, 275, 281, 300, 322, 322, 329, 341, 362, 375, 377, 408, 440, 447, 459, 485, 513, 549, 555, 559, 567, 569, 612, 750, 864, 873, 876, 878, 886, 920, 964, 1014]}, "(0, 0, ζ)": {"ζ = 0": [0, 0, 0, 81, 93, 145, 160, 166, 177, 199, 219, 226, 237, 263, 268, 292, 302, 303, 306, 318, 325, 330, 336, 356, 357, 378, 381, 402, 425, 459, 489, 490, 536, 539, 552, 559, 570, 597, 709, 758, 848, 861, 865, 878, 896, 916, 989, 1000], "ζ = 1/4*": [49, 64, 85, 90, 111, 148, 150, 173, 197, 203, 217, 229, 245, 259, 265, 284, 286, 300, 303, 323, 328, 339, 340, 349, 367, 370, 398, 406, 418, 455, 477, 512, 524, 545, 547, 557, 571, 575, 716, 753, 851, 858, 869, 877, 900, 912, 993, 1001], "ζ = 1/2": [79, 79, 98, 98, 143, 143, 165, 165, 206, 206, 229, 229, 261, 261, 267, 267, 273, 273, 328, 328, 334, 334, 349, 349, 369, 369, 402, 402, 438, 438, 496, 496, 527, 527, 548, 548, 570, 570, 735, 735, 855, 855, 873, 873, 906, 906, 999, 999]}}, "density_of_states": {"bin_width_cm-1": 100, "percent_of_modes": [5, 13, 21, 18, 10, 13, 2, 2, 10, 5, 2]}, "mean_frequency_cm-1": 433, "mean_frequency_by_element_cm-1": {"Ca": 199, "Ti": 310, "Si": 579, "O": 476}, "debye_temperature_of_the_mean_frequency_K": 831, "widest_gap_cm-1": 64, "branch_groups": [{"branches": 40, "range_cm-1": [0, 781], "kinetic_energy_percent": {"O": 61, "Ca": 15, "Ti": 15}}, {"branches": 6, "range_cm-1": [845, 923], "kinetic_energy_percent": {"O": 71, "Si": 28}}, {"branches": 2, "range_cm-1": [955, 1022], "kinetic_energy_percent": {"O": 68, "Si": 30}}], "zero_point_energy_meV_per_atom": 80.6, "vibrational_free_energy_meV_per_atom": {"50 K": 80, "100 K": 79, "200 K": 72, "298 K": 59, "600 K": -16, "1000 K": -168}, "vibrational_entropy_J_per_K_mol_atoms": {"50 K": 0.8, "100 K": 3.4, "200 K": 10.1, "298 K": 16.3, "600 K": 30.4, "1000 K": 42.2}, "isochoric_heat_capacity_J_per_K_mol_atoms": {"50 K": 1.9, "100 K": 6.3, "200 K": 13.3, "298 K": 17.4, "600 K": 22.3, "1000 K": 23.9}, "isochoric_specific_heat_at_298_K_J_per_g_K": 0.71, "mean_on_site_force_constant_N_per_m": {"Ca": 122, "Ti": 352, "Si": 697, "O": 273}, "rms_displacement_along_one_axis_at_298_K_Å": {"Ca": 0.106, "Ti": 0.072, "Si": 0.06, "O": 0.08}, "rms_displacement_along_one_axis_at_0_K_Å": {"Ca": 0.054, "Ti": 0.04, "Si": 0.04, "O": 0.055}, "rms_displacement_by_axis_at_298_K_Å": {"Ca": {"a": 0.104, "b": 0.068, "c": 0.15}, "Ti": {"a": 0.067, "b": 0.071, "c": 0.077}, "Si": {"a": 0.058, "b": 0.057, "c": 0.065}, "O": {"a": 0.081, "b": 0.075, "c": 0.084}}}, "measured": ["The measured heat capacity is 17.36 J/(K·mol of atoms), at 298 K, for the crystal whose published structure has space group P2_1/c (assessed by Robie and Hemingway, U.S. Geological Survey Bulletin 2131, 1995).", "The measured standard entropy is 16.15 J/(K·mol of atoms), at 298 K, for the crystal whose published structure has space group P2_1/c (assessed by Robie and Hemingway, U.S. Geological Survey Bulletin 2131, 1995).", "A measured heat capacity is at constant pressure, and so tends to lie above one at constant volume. It also includes any share of the spins and of the conduction electrons.", "A measured entropy includes any share of the spins and of the conduction electrons, and what expansion adds, which a value at a fixed volume leaves out.", "Measured on CaTiSiO5 (P21/c): heat capacity 138.9 J/(mol K) (298.15 K, evaluated compilation).", "Measured on CaTiSiO5 (titanite, P21/c): heat capacity 138.91 J/(mol K), or 17.364 J/(K·mol of atoms) (298 K).", "Measured on CaTiSiO5 (P21/c): heat capacity 139 J/(mol K), or 17.375 J/(K·mol of atoms) (298.15 K).", "Measured on CaTiSiO5 (P21/c): standard entropy 30.9 cal/(mol K) (298 K).", "Measured on CaTiSiO5 (sphene): standard entropy 129.2 J/(mol K) (298 K)."], "ground_state": {"method": "r²SCAN", "program": "dft", "energy_above_hull_meV_per_atom": 0, "magnetic_order": "none"}, "notes_on_the_results": {"notes": ["The zone's boundary is listed only where a wave doubles the cell. The softest mode there has 54% of its kinetic energy on Ti and 39% on Ca, and moves the atoms mostly along c."]}, "run_times": {"this_property": ["r²SCAN single point (16 atoms, 128 k-points): 27 s on 4 vCPUs (AMD EPYC).", "r²SCAN single point, 122 runs: from 8 s (16 atoms, 128 k-points) to 32 s (32 atoms, 64 k-points) on 16 vCPUs (AMD EPYC), summing to 37 min.", "r²SCAN DFPT permittivity and Born charges with their ground state (16 atoms, 48 k-points, further k-points of its own for the field's response): 12 s on 16 vCPUs (AMD EPYC).", "phonopy, phonon spectrum and thermal properties from given force constants (16 atoms): 5 s on 4 vCPUs (AMD EPYC).", "phonopy, phonon density of states from given force constants (16 atoms): 3 s on 4 vCPUs (AMD EPYC).", "phonopy, phonon dispersion from given force constants (16 atoms): 2 s on 4 vCPUs (AMD EPYC).", "Together these used 9.9 vCPU-hours."]}}